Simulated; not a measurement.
{"formula": "La6Rh2Ir", "space_group": "P2_1/c", "property": "electric field gradients and quadrupole couplings", "method": {"name": "r²SCAN", "program": "dft", "known_error": "These runs use's own PAW data, which differ from the ground state's."}, "notes": ["The gradients are for atoms at rest. Vzz is the tensor's principal value of largest size. A coupling is the size of eQVzz/h, for the isotope's tabulated quadrupole moment Q (Stone, IAEA, INDC(NDS)-0833, 2021). A site's number counts its element's sites in the structure's order.", "Spin–orbit coupling is left out, which can move the gradients at and beside Ir. In our tests it moved some heavy elements' by next to nothing, and Bi's in Bi₂Se₃ by over half.", "At La1, La2, La3 and Rh, a coarser mesh of k-points may change the gradient by up to a quarter, or by 0.04 × 10²¹ V/m² where it is small."], "caution": "Some of these results are doubtful; see the notes after them.", "values": {"sites": {"La1": {"Vzz_1e21_V_per_m2": 3.84, "asymmetry": 0.71, "isotope": "139La", "quadrupole_coupling_size_MHz": 19.1, "highest_NQR_line_MHz": 3.88}, "La2": {"Vzz_1e21_V_per_m2": -5.29, "asymmetry": 0.62, "isotope": "139La", "quadrupole_coupling_size_MHz": 26.4, "highest_NQR_line_MHz": 5.42}, "La3": {"Vzz_1e21_V_per_m2": 6.89, "asymmetry": 0.71, "isotope": "139La", "quadrupole_coupling_size_MHz": 34.3, "highest_NQR_line_MHz": 6.96}, "Rh": {"Vzz_1e21_V_per_m2": -11.2, "asymmetry": 0.06}, "Ir": {"Vzz_1e21_V_per_m2": -9.57, "asymmetry": 0.96, "Vzz_axis": "at 72° to its shortest bond (to La)", "isotope": "191Ir", "quadrupole_coupling_size_MHz": 189, "highest_NQR_line_MHz": 108}}}, "structure": {"cell": {"a": 7.035, "b": 7.407, "c": 12.467, "beta": 120.46}, "sites": [["La", "4e", 0.0687, 0.0763, 0.2431], ["La", "4e", 0.2737, 0.6848, 0.0921], ["La", "4e", 0.3916, 0.1817, 0.0653], ["Rh", "4e", 0.3275, 0.105, 0.7902], ["Ir", "2a", 0, 0, 0]], "relaxed_in": "r²SCAN", "starting_structure": "a calculated one from the Alexandria database"}, "ground_state": {"method": "r²SCAN", "program": "dft", "energy_above_hull_meV_per_atom": 37, "magnetic_order": "none"}, "notes_on_the_results": {"notes": ["By Löwdin's projections in the DFT code, Ir's d orbitals hold 8.07 electrons, and dxy + dx²−y² − (dxz + dyz)/2 − dz² is +0.01, with z along the axis of Vzz. These counts move charge from anions to cations, so they compare only between sites with like neighbours, and to about 0.03 electron. A positive imbalance makes Vzz more positive, but uneven p orbitals, which aren't counted, often outweigh it.", "The gradient at Ir is less sure than the known error says.", "Where the asymmetry is near 1, Vzz's sign and axis say little."]}, "run_times": {"this_property": ["r²SCAN single point with electric field gradients (18 atoms, 350 k-points): 2.1 min on 16 vCPUs (Intel Xeon).", "r²SCAN single point with electric field gradients on a coarser k-mesh as a check (18 atoms, 168 k-points): 80 s on 4 vCPUs (Intel Xeon).", "r²SCAN single point (18 atoms, 168 k-points): 43 s on 16 vCPUs (AMD EPYC).", "Together these used 51 vCPU-minutes."]}}